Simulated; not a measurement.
{"formula": "Li4SnOsO6", "space_group": "C2", "property": "effective masses", "method": {"name": "r²SCAN without spin–orbit coupling or phonons, as the bare bands' conductivity masses, averaged over each edge's carriers at 300 K", "program": "The DFT code and BoltzTraP2 26.3.1"}, "notes": ["A carrier's mass is the harmonic mean over directions.", "The distance to the next band is the least at one k-point, among the states within 0.1 eV of the edge.", "A density-of-states mass is that of one band with both spins which would hold as many carriers.", "Spin–orbit coupling on its heavy atoms can change the masses markedly.", "The moments are held in their order, which a real crystal may have lost at 300 K. Another order, even of nearly the same energy, can halve or double a heavy mass.", "The calculated cell is nearly 4 copies of a smaller one. That folds the bands, so the next band can be the same one, brought from another wavevector.", "The remaining notes are on the crystal's structure and ground state.", "r²SCAN can choose the wrong magnetic order, or give one to a crystal that really has none."], "caution": "Some of these results are doubtful; see the notes after them.", "values": {"electron_mass_mₑ": 7.7, "electron_masses_by_direction_mₑ": {"along b": 5.7, "along [101]": 7.3, "at 2° from [10−1]": 13}, "electron_density_of_states_mass_mₑ": 4.8, "effective_density_of_conduction_states_at_300_K_per_cm3": 2.7e+20, "distance_to_the_next_conduction_band_of_its_spin_eV": 0.0, "distance_to_the_conduction_bottom_of_the_other_spin_eV": 1.65, "hole_mass_mₑ": 9.7, "hole_masses_by_direction_mₑ": {"at 9° from the normal to the bc plane": 6.8, "along b": 9.3, "at 9° from c": 18}, "hole_density_of_states_mass_mₑ": 10, "effective_density_of_valence_states_at_300_K_per_cm3": 8e+20, "distance_to_the_next_valence_band_of_its_spin_eV": 0.0, "distance_to_the_valence_top_of_the_other_spin_eV": 0.45}, "structure": {"cell": {"a": 5.286, "b": 9.094, "c": 5.136, "beta": 109.83}, "sites": [["Li", "2a", 0, 0, 0], ["Li", "2a", 0, 0.3166, 0], ["Li", "2a", 0, 0.6858, 0], ["Li", "2b", 0, 0.1657, 0.5], ["Sn", "2b", 0, 0.4978, 0.5], ["Os", "2b", 0, 0.8325, 0.5], ["O", "4c", 0.2291, 0.6682, 0.7358], ["O", "4c", 0.2459, 0.8375, 0.2659], ["O", "4c", 0.2448, 0.986, 0.7308]], "relaxed_in": "r²SCAN", "starting_structure": "a calculated one from the Open Quantum Materials Database"}, "ground_state": {"method": "r²SCAN", "program": "dft", "energy_above_hull_meV_per_atom": 67, "magnetic_order": "ferromagnetic", "kind_of_order_is_decided_in_this_method": false}, "notes_on_the_results": {"notes": ["The gap of these bands, 0.56 eV, is well under HSE06's, 1.81, but HSE06 can overstate the gaps of such compounds, so either may be the nearer.", "The real crystal may be a metal, without these band edges.", "The interpolation failed our checks on a uniform k-mesh of 128 points, so these masses are from one of 352, with any finer points near the band edges.", "A check of the slopes at some points suggests that the interpolation makes the electrons about 8% too heavy.", "The remaining notes are on the crystal's structure and ground state.", "The magnetic order is undecided, since an order that lay near or below parallel spins in rougher runs has no final run on this structure.", "A distortion to a lower symmetry shifts atoms by up to 0.05 Å, which is averaged out in the structure that is given.", "Without a U, the gap in r²SCAN of a compound with moments on an open d shell can be several times too narrow.", "The ground state leaves out spin–orbit coupling, which is strong on Os, and can change or remove the moments, and with them the order and any gap.", "By the formula's charges, its Os has four 5d electrons, and in an octahedron spin–orbit coupling usually leaves such an ion with no moment (J = 0). So the real crystal may well have no moments on Os, and no order of them. In our tests K₂OsBr₆ and Ba₂YIrO₆ kept their moments even with the coupling, though both are really non-magnetic (Warzanowski et al., doi:10.1103/PhysRevB.108.125120, 2023; and Hammerath et al., arXiv:1707.06027, 2017).", "The bands are those of the cell of 48 atoms that gives the energy. It is made of copies or near copies of a smaller one, of 12 atoms, but a fresh r²SCAN run in that ended 4.4 meV per atom higher, with a gap of 0.25 eV on its own k-mesh. Such a difference can come from another state of the electrons, from a slight distortion that is lost, or from the k-mesh.", "A further r²SCAN start on the same structure and k-points, with the DFT code's light search for a lower state, ended at the same energy, as far as two builds can be compared. That search tries few states, and is no full test of this one's stability, so there may be a lower one, with other bands.", "The r²SCAN runs with spin–orbit coupling give no gap here, since they weren't set up from these bands."], "on_the_method": {"known_error": "We have no test on magnets or on bands as narrow as its electrons' and holes', whose masses depend strongly on the functional, and whose real carriers often hop as small polarons."}}, "run_times": {"this_property": ["r²SCAN single point with band energies, 16 runs (48 atoms, 96 k-points, spin-polarised): from 1.8 min (bands at 1 k-point) to 9.7 min (bands at 320 k-points) on 16 vCPUs (Intel Xeon), summing to 92 min.", "BoltzTraP2, band interpolation and Boltzmann transport (48 atoms, 13 bands, 528 irreducible k-points): 10 s on 16 vCPUs (AMD EPYC).", "BoltzTraP2, band interpolation and Boltzmann transport (48 atoms, 13 bands, 1,714 irreducible k-points): 57 s on 32 vCPUs (AMD EPYC).", "Together these used 25 vCPU-hours."]}}